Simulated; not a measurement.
{"material": "amorphous Ge₄₈Sb₇Se₃₀Te₁₅", "family": "selector and phase-change alloys", "design": {"base": "Ge", "second": "Te", "second_percent": 15, "third": "Se", "third_percent": 30, "fourth": "Sb", "fourth_percent": 7}, "nominal_atomic_percent": {"Ge": 48.0, "Sb": 7.0, "Se": 30.0, "Te": 15.0}, "method": "One cell of this glass, which learned potentials quenched from the melt and DFT then relaxed. One cell's values scatter about the glass's. The melts were cooled under a load, which was chosen to bring six trial glasses near their measured densities. So fast a quench leaves more disorder than a real glass has, and the composition may really crystallise or unmix. VASP then calculated the cells in r²SCAN+rVV10 at one k-point, without spin. A cell counts as relaxed if no force is over 0.15 eV/Å. A learned potential proposes how the ions follow a strain or a field, and directions in which it slides are pinned. That can leave one cell's modulus a fifth too high. The moduli are Voigt's averages, an upper bound. Neighbours are counted within 0.4 Å of the sum of their covalent radii but not across four-membered rings, and their means are over the atoms. The mean bond length averages each kind of bond's median. The formation energy is from the elements' crystals and molecules, whose runs had their own cutoff and k-meshes, with no correction. The electrons' responses are plain r²SCAN's. The spectrum is of independent electrons on a finer mesh, with the empty bands raised by HSE06's shift. Tauc's line is fitted where α is 100,000 to 400,000 per cm. The index is at 1550 nm, from that spectrum alone. The index leaves out the defects' absorption, below the Tauc gap or under 0.25 eV in r²SCAN. A nearly gapless cell's index can be a fifth from the others'.", "check_against_measurements": {"summary": "Against measurements on chalcogenide films and glasses, this method's mean error, and its root-mean-square error in a change, were: density 3% low and 4% (32 cases, and 1 with no value); Young's modulus 14% low and 20% (32 cases); index 7% high and 11% (18 cases); dielectric constant κ 4% high and 24% (8 cases, and 2 with no value); Tauc gap 22% low and 29% (27 cases). Over amorphous materials of all sorts, they were 1% high and 2% for 50 bond lengths, and 1% high and 13% for 53 coordination numbers. Between like materials the Tauc gap did no better than predicting no change. There were too few cases to judge dielectric constant κ. No formation energy or thermal conductivity was compared.", "properties": {"density": {"bar": "met", "least_change_taken_as_resolved": "10%"}, "Young's modulus": {"bar": "missed, with an error in a change of 20%, against a bar of 13% and 44% for predicting no change", "least_change_taken_as_resolved": "22%"}, "refractive index": {"bar": "missed, with an error in a change of 11%, against a bar of 3.5% and 22% for predicting no change", "least_change_taken_as_resolved": "13%"}, "mean bond length": {"bar": "missed, with an error in a change of 2.7% among films, against a bar of 2% and 22% for predicting no change", "least_change_taken_as_resolved": "4%"}, "mean coordination number": {"bar": "missed, with an error in a change of 13% (15% among films), against a bar of 10% and 69% for predicting no change", "least_change_taken_as_resolved": "17%"}}, "failed": {"Tauc gap, between like materials": "an error in a change of 29%, against a bar of 9% and 24% for predicting no change"}}, "atoms_in_the_cell": {"Ge": 48, "Sb": 6, "Se": 30, "Te": 15}, "density_g_per_cm3": 5.157, "youngs_modulus_gpa": 32.899, "mean_coordination": 3.192, "mean_bond_length_angstrom": 2.573, "formation_energy_ev_per_atom": -0.019, "bulk_modulus_gpa": 26.3, "shear_modulus_gpa": 12.737, "failures": [], "structure_from_the_learned_potential": {"cubic_cell_side_angstrom": 14.051, "positions_angstrom": {"Ge": [[8.238, 9.919, 2.179], [3.385, 7.767, 6.735], [0.5, 5.257, 7.871], [8.616, 7.365, 4.615], [4.065, 2.486, 9.923], [5.542, 9.591, 10.752], [13.064, 1.168, 3.06], [5.063, 5.99, 6.54], [0.114, 8.34, 11.668], [2.775, 8.217, 2.831], [13.036, 1.901, 9.849], [2.547, 3.675, 4.805], [1.675, 7.422, 4.943], [5.297, 7.989, 3.021], [11.894, 13.865, 8.879], [6.222, 13.582, 4.32], [7.358, 5.266, 10.06], [1.792, 3.497, 13.932], [9.693, 1.808, 2.024], [11.414, 0.263, 6.33], [4.669, 12.923, 11.304], [1.279, 0.978, 0.276], [13.648, 6.795, 1.759], [8.581, 11.544, 12.636], [9.806, 12.367, 5.65], [5.784, 5.86, 4.201], [11.688, 9.293, 4.477], [2.783, 11.341, 4.563], [3.356, 10.88, 10.722], [5.781, 4.522, 13.709], [6.943, 6.697, 8.085], [11.833, 11.257, 2.926], [6.576, 7.919, 12.316], [0.92, 8.882, 9.286], [2.305, 10.886, 8.351], [2.517, 13.837, 4.694], [4.119, 4.497, 3.082], [12.684, 3.745, 11.572], [3.51, 5.093, 0.757], [1.475, 1.575, 9.981], [1.819, 13.394, 8.772], [7.176, 1.357, 2.796], [13.816, 8.816, 5.591], [6.877, 14.026, 0.677], [4.969, 11.755, 3.083], [4.848, 0.273, 13.368], [12.044, 3.475, 14.026], [9.163, 5.251, 11.924]], "Sb": [[10.949, 9.131, 13.754], [13.492, 12.296, 11.983], [10.032, 3.834, 8.525], [1.675, 1.718, 3.069], [8.322, 0.627, 9.46], [4.38, 10.281, 6.679]], "Se": [[13.262, 12.926, 3.852], [13.904, 4.233, 1.399], [6.814, 11.701, 10.802], [12.312, 6.892, 13.802], [2.183, 7.205, 0.713], [4.541, 0.656, 5.592], [5.414, 5.905, 11.479], [12.051, 9.744, 11.443], [1.482, 0.143, 11.953], [1.675, 10.315, 2.653], [6.45, 9.07, 8.557], [12.724, 10.765, 0.81], [9.333, 1.522, 7.126], [3.693, 4.014, 6.92], [8.876, 7.792, 11.734], [12.638, 3.305, 7.886], [4.428, 2.481, 12.465], [9.875, 2.363, 10.68], [2.704, 7.263, 8.98], [10.254, 10.049, 6.208], [13.542, 12.137, 9.366], [10.081, 12.669, 9.833], [3.212, 13.499, 0.796], [11.332, 5.554, 10.645], [4.627, 0.117, 9.259], [6.432, 9.923, 4.022], [5.009, 2.488, 2.137], [10.918, 7.267, 3.572], [9.063, 6.706, 7.025], [7.963, 5.092, 3.773]], "Te": [[11.128, 2.434, 4.267], [0.35, 5.152, 5.054], [1.62, 10.445, 12.68], [0.399, 11.194, 6.218], [6.638, 3.223, 8.686], [6.756, 7.391, 0.877], [1.105, 4.662, 11.649], [13.014, 7.651, 7.836], [0.991, 0.664, 6.621], [8.797, 0.119, 13.002], [9.475, 12.422, 2.953], [6.498, 11.342, 0.575], [7.36, 12.59, 6.497], [9.853, 4.331, 1.079], [12.186, 0.876, 0.563]]}}, "structure_relaxed_by_dft": {"cubic_cell_side_angstrom": 13.988, "positions_angstrom": {"Ge": [[8.373, 9.704, 2.276], [3.407, 7.845, 6.743], [0.611, 5.12, 7.843], [8.684, 7.32, 4.551], [3.717, 2.649, 10.133], [5.47, 9.575, 10.744], [13.084, 1.153, 2.914], [5.073, 6.078, 6.529], [13.895, 8.23, 11.659], [2.834, 8.186, 2.833], [12.966, 1.91, 9.935], [2.639, 3.393, 5.038], [1.72, 7.441, 4.972], [5.333, 7.972, 2.96], [11.9, 13.783, 8.944], [6.191, 13.53, 4.312], [7.308, 5.225, 9.998], [1.42, 3.782, 13.958], [9.676, 1.701, 2.108], [11.607, 0.231, 6.377], [4.584, 12.865, 11.334], [1.002, 1.283, 0.209], [13.046, 7.141, 1.687], [8.683, 11.58, 12.366], [9.906, 12.245, 5.685], [5.706, 5.847, 4.157], [11.756, 9.212, 4.54], [3.153, 11.362, 4.343], [3.277, 10.819, 10.61], [5.672, 4.291, 13.706], [6.887, 6.725, 8.101], [11.898, 11.101, 2.909], [6.472, 7.853, 12.304], [0.811, 8.806, 9.316], [2.081, 10.865, 8.244], [2.517, 13.759, 4.638], [4.032, 4.348, 3.186], [12.59, 3.924, 11.439], [3.428, 5.037, 0.852], [1.424, 1.44, 10.145], [2.025, 13.449, 8.734], [7.253, 1.245, 2.776], [13.848, 8.877, 5.716], [6.975, 13.878, 0.624], [5.073, 11.809, 2.811], [4.809, 0.109, 13.489], [11.765, 3.577, 13.817], [9.206, 5.436, 11.745]], "Sb": [[10.494, 9.181, 13.522], [13.384, 12.018, 12.105], [9.965, 3.785, 8.252], [1.762, 1.689, 2.877], [8.283, 0.657, 9.299], [4.214, 10.409, 6.654]], "Se": [[13.501, 12.806, 3.426], [13.452, 4.477, 1.383], [6.738, 11.688, 10.724], [11.592, 6.832, 13.762], [2.317, 7.22, 0.718], [4.53, 0.741, 5.563], [5.353, 5.813, 11.468], [11.861, 9.764, 11.314], [1.543, 0.038, 12.166], [1.699, 10.278, 2.732], [6.488, 9.077, 8.613], [12.655, 10.199, 0.86], [9.39, 1.424, 6.96], [3.709, 4.185, 7.131], [8.736, 7.95, 11.459], [12.763, 3.158, 7.836], [4.182, 2.396, 12.613], [9.773, 2.477, 10.526], [2.732, 7.343, 9.009], [10.154, 9.881, 6.155], [13.54, 12.071, 9.506], [9.987, 12.58, 9.702], [3.451, 12.93, 1.01], [11.295, 5.638, 10.32], [4.542, 0.318, 9.384], [6.51, 9.791, 4.026], [5.181, 2.454, 2.103], [11.129, 7.055, 3.706], [8.995, 6.769, 7.019], [7.884, 5.058, 3.771]], "Te": [[11.248, 2.457, 4.186], [0.479, 5.121, 5.038], [1.659, 10.253, 12.678], [0.134, 11.337, 6.332], [6.842, 3.299, 8.343], [6.859, 7.222, 0.873], [1.049, 4.969, 11.643], [12.959, 7.523, 7.825], [1.011, 0.693, 6.617], [8.806, 0.218, 12.801], [9.545, 12.247, 2.97], [6.796, 11.163, 0.524], [7.352, 12.438, 6.418], [9.333, 3.923, 0.701], [12.255, 0.965, 0.334]]}}, "run_times": ["melt and quench on a learned NEP in LAMMPS, and an anneal on PET-MAD-S 1.6, 6 runs (99 to 101 atoms): 1,143 to 1,308 s each on 4 vCPUs (AMD EPYC).", "r²SCAN+rVV10 relaxation in VASP, 6 runs (99 to 101 atoms): 1,040 to 2,371 s each on 16 vCPUs (AMD EPYC).", "r²SCAN response to a field in VASP, with no result: 5,919 s on 16 vCPUs (AMD EPYC).", "r²SCAN+rVV10 elastic constants in VASP, 6 runs (99 to 101 atoms): 854 to 1,592 s each on 16 vCPUs (AMD EPYC).", "HSE06 levels in VASP, 4 runs (99 to 101 atoms): 176 to 378 s each on 16 vCPUs (AMD EPYC, Intel Xeon).", "r²SCAN optical spectrum in VASP, 4 runs (99 to 101 atoms): 588 to 652 s each on 16 vCPUs (AMD EPYC).", "r²SCAN response to a field in VASP, 3 runs (99 to 101 atoms): 2,261 to 6,665 s each on 16 vCPUs (AMD EPYC).", "r²SCAN+rVV10 force constants in VASP, 3 runs (99 to 101 atoms): 352 to 703 s each on 16 vCPUs (AMD EPYC, Intel Xeon)."]}